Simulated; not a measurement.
{"formula": "Y3S4", "space_group": "I4/mmm", "property": "relaxed structure and formation energy", "method": {"name": "r²SCAN", "program": "dft", "known_error": "On compounds other than oxides and halides in our tests, it missed measured formation enthalpies by 0.06 eV per atom and volumes by 1.6% on average. Its competing phases and elements may have used any of our builds. Put on one zero, their energies agreed within 0.13 meV per atom in nine of ten, but about one magnetic run in fifty ended in another state."}, "notes": ["A learned potential took the relaxation's first steps, and DFT finished it. No distortion of lower symmetry was looked for, except any that an order of spins or orbitals brings, so the crystal may be unstable against one.", "The hull is built from a list of measured and predicted phases of these elements, in the same method. Most of those were relaxed by a learned potential and then loosely by DFT, which in a few left the potential's cell as it was.", "In our tests the cohesive energies of 22 transition metals missed by 0.4 eV per atom on average, and a compound carries its elements' errors in proportion.", "The states at the Fermi level are averaged over about 0.1 eV.", "A label such as Y1 counts that element's sites, in the structure's order.", "The formation energy is relative to hcp Y (ferromagnetic in r²SCAN, unlike the real metal; the moments lower that metal by about 40 meV per Y atom) and orthorhombic S₈."], "values": {"formation_energy_eV_per_atom": -2.351, "energy_above_hull_meV_per_atom": 37, "cohesive_energy_eV_per_atom": 5.8, "band_gap_eV": 0.0, "states_at_fermi_level_per_eV_per_atom": 0.23, "unenhanced_sommerfeld_coefficient_mJ_per_K2_per_mol_of_atoms": 0.55, "density_g_per_cm3": 3.95, "volume_Å3_per_atom": 23.7, "magnetic_order": "none", "dimensions_of_bonding": 3, "is_polar": false, "nearest_neighbours_Å": {"Y–S": 2.73}, "neighbours": {"Y1": "6 S (2 at 2.73 and 4 at 2.75 Å) [YS₆ octahedron]", "Y2": "6 S (2 at 2.74 and 4 at 2.75 Å) [YS₆ octahedron]", "S1": "4 Y (2 at 2.74 and 2 at 2.75 Å)", "S2": "5 Y (1 at 2.73 and 4 at 2.75 Å)"}, "shortest_distances_of_other_pairs_Å": {"Y–Y": 3.88}, "lowest_mixture_of_other_formulas": [{"formula": "Y5S6", "space_group": "C2/m", "share_of_atoms": 0.524, "formation_energy_eV_per_atom": -2.368, "structure_is_from": "Alexandria"}, {"formula": "Y2S3", "space_group": "Ia-3", "share_of_atoms": 0.476, "formation_energy_eV_per_atom": -2.408, "structure_is_by_analogy": true}], "energy_above_that_mixture_meV_per_atom": 37}, "structure": {"cell": {"a": 5.504, "c": 10.952}, "sites": [["Y", "2a", 0, 0, 0], ["Y", "4d", 0, 0.5, 0.25], ["S", "4c", 0, 0.5, 0], ["S", "4e", 0, 0, 0.249]], "relaxed_in": "r²SCAN", "before_relaxation": {"source": "a guess, made by putting other elements into another crystal's structure, and relaxing or resizing it with learned potentials", "space_group": "I4/mmm", "cell": {"a": 5.52, "c": 10.954}, "sites": [["Y", "2a", 0, 0, 0], ["Y", "4d", 0, 0.5, 0.25], ["S", "4c", 0, 0.5, 0], ["S", "4e", 0, 0, 0.2488]]}}, "notes_on_the_results": {"notes": ["Through its 6 S, Y1 shares edges with 8 Y, and corners with 4 Y (Y–S–Y 180°). Through its 6 S, Y2 shares edges with 8 Y, and corners with 6 Y (Y–S–Y 180°).", "Another structure of this formula, one built by analogy with a form of Y₃Se₂S₂, in space group C2/m, lies 37 meV per atom below the crystal. That structure has a formation energy of −2.388 eV per atom and 24.4 Å³ per atom, and is listed with 7 atoms in its primitive cell. On its own mesh of k-points, that structure's gap is zero in r²SCAN.", "The Y₂S₃ in the mixture lies 9 meV per atom below a measured form, which is in space group P2_1/m (COD 4030479).", "The relaxed crystal is itself among the listed phases, one built by analogy with a form of Lu₃S₄.", "No lower state came from starting with parallel spins."]}, "run_times": {"relaxation_and_ground_state": ["The learned potential PET-MAD, first guess at the structure, which DFT may not use (7 atoms): 11 s on 4 vCPUs (Intel Xeon).", "r²SCAN single point, 5 runs (7 atoms): from 7 s (200 k-points, light settings) to 13 s (600 k-points) on 4 vCPUs (Intel Xeon), summing to 49 s.", "r²SCAN relaxation (7 atoms, 245 k-points, 4 steps): 13 s on 4 vCPUs (Intel Xeon).", "r²SCAN single point with band energies (7 atoms, 245 k-points, bands at 114 k-points): 16 s on 4 vCPUs (Intel Xeon).", "Together these used 5.9 vCPU-minutes."]}}